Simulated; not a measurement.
{"fragment": "Br", "formula": "Br", "covered_by": "Br*, 8 in the cell, or 7.2 a nm²", "face": "Mo(321)", "about": "Part of a network of reactions for the thermal atomic layer deposition of Mo on itself. The slab was cut from the crystal at rev-vdW-DF2's lattice (a = 3.149 Å), and is 8.2 Å thick, with its lowest 45% of atoms held. It has narrow (110) terraces, between close-packed steps. In rev-vdW-DF2's tests of this slab with Cl, CO and an adatom, a finer k-mesh than the energies' moved an energy of adsorption by up to 0.02 eV (0.9%), a wider cell (where the site was the same) by 0.010 eV (0.5%), and more held layers by 0.007 eV (0.4%), where the percentages are of those energies' mean size.", "method": "Plane-wave PAW DFT in our DFT code. rev-vdW-DF2 made the structures and vibrations, from starts that learned potentials proposed, and r²SCAN+rVV10, optB88-vdW and RPBE are single points on those structures. optB88-vdW is close kin to rev-vdW-DF2, so their agreement shows little. RPBE has no dispersion, so it binds large fragments too weakly, to the slab and to each other. A star marks what is adsorbed. Energies are electronic, with no zero-point energy unless they say so. PET-MAD ran with D3 dispersion. The slab is Mo66, with its lowest 30 atoms held, in a cell of 1.11 nm² by 25 Å, with a dipole correction. Its k-mesh is 2×2 shifted for structures and 3×3 for energies, which are extrapolated from a Gaussian smearing of 0.2 eV. Each energy had a search for lower electronic states. rev-vdW-DF2's also tested for a magnet, and the other methods have spin only where it found one. In a bond or a structure the slab's atoms are marked (s) and the layer's (l), and z is from the slab's highest atom under the layer alone. Atoms count as bonded within 1.22 times the sum of their covalent radii plus 0.1 Å, and hollows of different stacking aren't told apart. Wavenumbers are with the slab held still, so by the reduced mass the stretch of a bond to one of its atoms is too low, by up to about half where that atom is much the lighter. The layer is held still too, so the stretch of a heavy atom's bond to one of its light atoms can be several times too low. The layer's copies are spectators, and whatever the equation names is added to them. Every structure has that same count, which stay whole on the slab but are arranged anew, and its energy is taken against the layer alone, as its own search arranged it, which needn't be the lowest way. What is added can squeeze the spectators into the rest of a small cell, which can cost more than on a wide face at this coverage. Only a metal atom that is added, bare or in a complex, may bond to spectators, and not if one of its ligands is their like. Any other bond to one counts as another species, and so as another step. Whether such a layer would form, or last at a process's temperature, isn't tested here.", "the_layer_alone_in_rev-vdW-DF2": {"copies_by_their_bonds": {"Br to 3 Mo": 5, "Br to 2 Mo": 3}}, "known_errors": ["Against 9 binding energies of H, O and small molecules on Ru, Rh and Ir, derived from measurements, the mean absolute error was 0.33 eV (29% of the mean size) in rev-vdW-DF2, 0.49 (43%) in r²SCAN+rVV10, 0.33 (29%) in optB88-vdW and 0.29 (25%) in RPBE. In rev-vdW-DF2, all of them were too strong. RPBE's error is mostly that of NH₃ and two alkanes, which it binds too weakly or not at all. In rev-vdW-DF2, 7 differences between them of over 0.2 eV (0.61 on average) were 25% off, and 100% had the right sign. So rev-vdW-DF2 missed our pass mark (0.2 eV and 25%, with differences under 50% off and 85% right in sign). Trends between faces are barely tested. No measured case had a halogen, a precursor or a large ligand, or was on Mo or a compound.", "That check is of clean faces. Among spectators only two values were checked, water's binding among O on Ru and CO's barrier to burning among O on Rh (with 0.44 of a layer, against the measured 0.5), and the mean absolute error was 0.18 eV (20% of the mean size) in rev-vdW-DF2, 0.33 (37%) in r²SCAN+rVV10, 0.18 (21%) in optB88-vdW and 0.27 (30%) in RPBE. These are too few for a pass.", "A lower arrangement may exist. A fragment that is no step's reactant has seldom had such a start.", "Of 161 random states and tops on covered faces, a search twice as long from another seed found one lower by over 0.1 eV for 29 (18%), by 1.12 eV at most, and only a higher one for 25. It found one for 1 of the 2 that had none.", "In 14 random cases with no spin in the narrower cells, VASP's r²SCAN+rVV10 gave the saddles' heights over their two ends within 0.008 eV of this program's on average (1.0% of their mean size), and 0.04 eV at worst."], "search": "The learned potential PET-MAD relaxed 68 starts, and then 32 changes to the lowest. Another learned potential relaxed the lowest again. DFT relaxed 6 of the proposed structures.", "reaction": "Br(g) → Br*", "its_energy_eV": {"covered": {"rev-vdW-DF2": -3.34, "r²SCAN+rVV10": -3.48, "optB88-vdW": -3.3, "RPBE": -2.51, "range": "0.97 eV, 31% of their mean size (0.18 eV without RPBE)", "signs": "agree"}, "clean": {"rev-vdW-DF2": -4.24, "r²SCAN+rVV10": -4.47, "optB88-vdW": -4.24, "RPBE": -3.8}}, "rise_from_the_clean_face_eV": {"rev-vdW-DF2": 0.91, "r²SCAN+rVV10": 0.99, "optB88-vdW": 0.94, "RPBE": 1.29, "range": "0.38 eV, 37% of their mean size (0.08 eV without RPBE)", "signs": "agree"}, "in_rev-vdW-DF2": {"bonded": "Br to 3 Mo", "bonded_on_the_clean_face": "Br to 2 Mo", "bonds_to_the_slab_Å": {"Br1–Mo(s)": [2.58, 2.67, 2.75]}, "bader_charge_e": -0.46, "work_function_eV": {"the_layer_alone": 4.8, "with_it": 4.96}, "wavenumbers_cm-1": "107 119 171", "to_the_nearest_spectators_Å": ["Br1–Br(l) 3.42", "Br1–Br(l) 3.55", "Br1–Br(l) 3.65"], "structure_Å": "Br1 0.00 0.00 0.89; Mo(s) -1.02 -0.72 -1.56; Mo(s) -0.01 1.88 -0.87; Mo(s) 1.99 -0.16 -0.88; Br(l) -3.26 0.29 1.89; Br(l) 3.30 0.60 2.05; Br(l) 0.72 -3.44 1.89"}, "run_times": ["a search for a fragment's layers with the learned potential PET-MAD (80 atoms): 1,200 s on 16 vCPUs (AMD EPYC).", "anneals by molecular dynamics, and relaxations with a learned potential, and not DFT, 2 runs (74 to 75 atoms): 99 to 104 s each on one shared H100.", "relaxations with a learned potential, and not DFT, 3 runs (74 to 75 atoms): 1 to 2 s each on one shared H100.", "rev-vdW-DF2 relaxation of a slab in our DFT code, 14 runs (74 to 75 atoms): 59 to 314 s each on 16 vCPUs (AMD EPYC, Intel Xeon).", "rev-vdW-DF2 single point on a slab in our DFT code, with a search for lower electronic states, 4 runs (74 to 75 atoms): 50 to 560 s each on 16 vCPUs (AMD EPYC, Intel Xeon).", "a search for a fragment's poses with the learned potential PET-MAD (67 atoms): 29 s on 16 vCPUs (AMD EPYC).", "a search for a fragment's poses among spectators with the learned potential PET-MAD (75 atoms): 333 s on 16 vCPUs (Intel Xeon).", "r²SCAN+rVV10 single point on a slab in our DFT code, with a search for lower electronic states, 2 runs (74 to 75 atoms): 172 to 234 s each on 16 vCPUs (AMD EPYC).", "optB88-vdW single point on a slab in our DFT code, with a search for lower electronic states, 2 runs (74 to 75 atoms): 65 to 78 s each on 16 vCPUs (AMD EPYC).", "RPBE single point on a slab in our DFT code, with a search for lower electronic states, 2 runs (74 to 75 atoms): 61 to 71 s each on 16 vCPUs (AMD EPYC).", "rev-vdW-DF2 force constants of an adsorbate by finite differences in our DFT code (75 atoms): 111 s on 16 vCPUs (AMD EPYC)."]}